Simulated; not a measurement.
{"formula": "SrPd2Sb2", "space_group": "P4/nmm", "property": "dilute substitutional solute", "of": {"solute": "Al"}, "method": {"name": "r²SCAN supercell, relaxed in a fixed cell and corrected for its strain", "program": "dft", "known_error": "In pure non-magnetic metals, plain r²SCAN missed 22 measured heats of solution by 0.13 eV on average and up to 0.5, 32 changes of volume by 0.6 Å³ and up to 3.8, with transition metals' the worst, and 18 bindings with a vacancy by 0.07 eV and up to 0.2, and all three heats at saturation were 0.3 to 0.7 eV too high; no compound was checked."}, "notes": ["One atom of Al took the place of one of Sb or Pd or Sr in a supercell of 50 atoms that repeats every 10.4 Å, and the atoms were relaxed in the fixed cell. Each of five unlike sites was calculated.", "An element's sites are numbered in the order in which the structure lists them.", "The values leave out spin–orbit coupling."], "structure": {"origin_choice": 2, "cell": {"a": 4.667, "c": 10.771}, "sites": [["Sr", "2c", 0.25, 0.25, 0.2407], ["Pd", "2a", 0.75, 0.25, 0], ["Pd", "2c", 0.25, 0.25, 0.6279], ["Sb", "2b", 0.75, 0.25, 0.5], ["Sb", "2c", 0.25, 0.25, 0.8735]], "relaxed_in": "r²SCAN", "starting_structure": "a calculated one from the Materials Project"}, "values": {"replaces": "Sb", "site": ["Sb", "2b", 0.75, 0.25, 0.5], "heat_of_solution_from_its_element_eV": -0.84, "chemical_potential_of_the_replaced_atom_for_that_heat_from_its_element_eV": -0.63, "heat_of_solution_at_saturation_eV": 0.55, "change_of_volume_Å3_per_solute_atom": -10.4}, "ground_state": {"method": "r²SCAN", "program": "dft", "energy_above_hull_meV_per_atom": 0, "magnetic_order": "none"}, "notes_on_the_results": {"notes": ["Its heat of solution on Sb1 is −0.84 eV, counted from fcc Al (space group Fm-3m), so dissolving it gives off heat. That is for the growth of the host that favours the solute most, with a chemical potential, counted from the element at 0 K, of −0.63 eV for Sb, in equilibrium with solid SrPd₃Sb₂ from Alexandria and solid Sr₃Pd₄Sb₄ from Alexandria. The heat would be −0.29 eV on Sb2, −0.23 eV on Pd1, 0.14 eV on Pd2 and 0.92 eV on Sr, in the growth that favours each. So those differences needn't be site preferences. The Al prefers the site of Sb1 to that of Pd1 by 0.98 eV where the host is grown poorest in Sb, the site of Sb1 to that of Pd1 by 0.07 eV where it is poorest in Pd, and the site of Sb1 to that of Pd1 by 0.71 eV where it is poorest in Sr. At saturation the heat on Sb1 is 0.55 eV, with chemical potentials, counted from the elements at 0 K, of −1.15 eV for Al and −0.40 eV for Sb, in equilibrium with solid PdAl from the Materials Project and solid Sr₃Pd₄Sb₄ from Alexandria. That heat depends on how stable solid Sr₃Pd₄Sb₄ really is, for which only a predicted structure was used. The higher the heat at saturation, the less dissolves.", "With the Al on Sb1, relaxing moves the nearest atoms: 4 Pd by 0.14 Å inwards. The Al stays on the site, and as nearest neighbours has 4 Pd at 2.57 Å. By the cell's stress and the host's bulk modulus, each atom of Al would shrink the crystal by 10.4 Å³, or 44% of a mean atom's volume. For the fixed cell's strain, 0.02 eV has been taken off its energy there. This state has no moments, and no run started with one on the solute.", "On Sb2 the Al would change the volume by −7.3 Å³, and has 5 Pd at 2.51 Å. On Pd1 it would change the volume by +4.2 Å³, and has 4 Sb at 2.73 to 2.81 Å and 2 Pd at 2.76 Å. On Pd2 it would change the volume by +6.7 Å³, and has 5 Sb at 2.68 to 2.78 Å. On Sr it would change the volume by +1.9 Å³, ends 1.40 Å off the site, and has 4 Pd at 2.51 Å and 1 Sb at 2.83 Å.", "No site between the atoms was calculated. Each cell was relaxed again after the Al had been pushed 0.3 Å off its place, so that no symmetry could hold it. That lowered the cell's energy by 0.07 eV for the lone Al on Pd1, and the results above are for that form. A lower form may still have been missed. Zero-point motion and the entropy of vibrations are left out."]}, "run_times": {"this_property": ["Choice of a supercell: 3 s on 16 vCPUs (AMD EPYC).", "r²SCAN single point, 3 runs (10 atoms, 720 k-points): 96 s to 1.8 min each on 4 vCPUs (AMD EPYC), summing to 5.2 min.", "r²SCAN single point, 17 runs (50 atoms): from 83 s (18 k-points, spin-polarised) to 7.2 min (144 k-points) on 16 vCPUs, summing to 70 min.", "r²SCAN relaxation in a fixed cell, 16 runs (50 atoms, 18 k-points): from 44 s (4 steps) to 2.5 min (5 steps) on 16 vCPUs, summing to 22 min.", "Together these used 25 vCPU-hours.", "Its runs, timed or not, include those on the perfect crystal, but not any shared ones behind its elements' energies and its competing phases."]}}